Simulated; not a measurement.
{"formula": "Sc2Se5O13", "space_group": "P-1", "property": "one free layer's structure and bands, and the energy to peel it off the crystal", "method": {"name": "r²SCAN+rVV10, with HSE06 for the gap that is marked so", "program": "dft", "known_error": "In our tests its exfoliation energies lay within the wide scatter of measurements for three crystals and 35% under the one measurement for a fourth, the gaps of 11 monolayers were on average a fifth narrower than tunnelling spectra give on a substrate (which itself narrows them), and the ionisation energies of three dichalcogenides were within 0.15 eV of the usual values on a substrate, so that with the narrow gaps their affinities came out 0.4 to 0.6 eV too large, while wide-gap BN's ionisation energy was 1.5 eV too small. Those tests were all without HSE06."}, "notes": ["Here k is in the reciprocal vectors of the layer's cell.", "The layer's values leave out spin–orbit coupling.", "The shortest contact between the crystal's layers is Se–O.", "The layer was relaxed with about 14 Å of vacuum between its images, keeping its symmetry, and wasn't tested for distortions or unstable vibrations. Its cell is converged to about 0.3% by its stress, with any steps made between relaxations in fixed cells.", "The space group and the ground state are the bulk crystal's, as are the sizes of the errors in the later notes, though their warnings about the method hold for the layer too.", "The remaining notes are on the crystal's structure and ground state.", "The gap in r²SCAN+rVV10 is typically 20 to 30% too narrow, by our tests."], "caution": "Some of these results are doubtful; see the notes after them.", "values": {"exfoliation_energy_meV_per_Å2": 32.5, "exfoliation_energy_meV_per_atom": 42, "layer_band_gap_eV": 3.67, "layer_gap_is_direct": null, "layer_least_direct_gap_eV": 3.68, "layer_least_direct_gap_at": "a point near k = (0.46, −0.07)", "layer_band_gap_hse06_eV": 4.63, "layer_ionisation_energy_eV": 6.61, "layer_electron_affinity_eV": 2.94, "layer_magnetic_order": "none", "layer_thickness_between_outermost_nuclei_Å": 10.27, "layer_strain_when_freed_percent": {"least": -0.1, "greatest": 0.2}, "layer_spacing_in_the_crystal_Å": 10.24, "shortest_contact_between_layers_Å": 2.84}, "structure": {"free_layer": {"layer_group_in_its_standard_setting": "p-1", "cell": {"a": 6.506, "b": 8.192, "gamma": 104.53}, "columns": ["element", "x", "y", "height_Å"], "atoms": [["Sc", 0.0162, 0.7463, -2.502], ["Sc", 0.571, 0.9472, -2.045], ["Sc", 0.429, 0.0528, 2.045], ["Sc", 0.9838, 0.2536, 2.502], ["Se", 0.7495, 0.8426, -5.134], ["Se", 0.8599, 0.2956, -3.576], ["Se", 0.4638, 0.5792, -3.001], ["Se", 0.1258, 0.1298, -1.464], ["Se", 0.7072, 0.3693, -0.038], ["Se", 0.2928, 0.6307, 0.038], ["Se", 0.8742, 0.8702, 1.464], ["Se", 0.5362, 0.4208, 3.001], ["Se", 0.1401, 0.7044, 3.576], ["Se", 0.2505, 0.1574, 5.134], ["O", 0.5784, 0.6467, -4.827], ["O", 0.9781, 0.8298, -4.404], ["O", 0.6638, 0.972, -4.067], ["O", 0.9389, 0.4956, -3.122], ["O", 0.091, 0.223, -3.067], ["O", 0.3295, 0.7328, -2.98], ["O", 0.6842, 0.2144, -2.373], ["O", 0.685, 0.7036, -2.275], ["O", 0.2616, 0.9978, -2.109], ["O", 0.8939, 0.9791, -1.366], ["O", 0.3494, 0.4999, -1.233], ["O", 0.0685, 0.6788, -0.542], ["O", 0.4717, 0.8203, -0.22], ["O", 0.5283, 0.1797, 0.22], ["O", 0.9315, 0.3212, 0.542], ["O", 0.6506, 0.5001, 1.233], ["O", 0.1061, 0.0209, 1.366], ["O", 0.7384, 0.0022, 2.109], ["O", 0.315, 0.2964, 2.275], ["O", 0.3158, 0.7856, 2.373], ["O", 0.6705, 0.2672, 2.98], ["O", 0.909, 0.777, 3.067], ["O", 0.0611, 0.5043, 3.122], ["O", 0.3362, 0.028, 4.067], ["O", 0.0219, 0.1702, 4.404], ["O", 0.4216, 0.3533, 4.827]], "relaxed_in": "r²SCAN+rVV10"}, "bulk_crystal": {"cell": {"a": 6.5, "b": 8.195, "c": 10.257, "alpha": 89.05, "beta": 87.12, "gamma": 75.34}, "sites": [["Sc", "2i", 0.0046, 0.2555, 0.2574], ["Sc", "2i", 0.4467, 0.4703, 0.3129], ["Se", "2i", 0.1117, 0.3566, 0.6325], ["Se", "2i", 0.1686, 0.8081, 0.1475], ["Se", "2i", 0.2818, 0.3777, 0.0024], ["Se", "2i", 0.2897, 0.8692, 0.4961], ["Se", "2i", 0.4441, 0.9001, 0.7959], ["O", "2i", 0.0531, 0.3461, 0.0738], ["O", "2i", 0.0591, 0.8232, 0.5534], ["O", "2i", 0.069, 0.2571, 0.7851], ["O", "2i", 0.0856, 0.0125, 0.1822], ["O", "2i", 0.1246, 0.4982, 0.3779], ["O", "2i", 0.2352, 0.4937, 0.6973], ["O", "2i", 0.3092, 0.7476, 0.7881], ["O", "2i", 0.3307, 0.2195, 0.2795], ["O", "2i", 0.3412, 0.7377, 0.2653], ["O", "2i", 0.3452, 0.9883, 0.623], ["O", "2i", 0.3553, 0.4949, 0.1178], ["O", "2i", 0.4585, 0.1811, 0.0249], ["O", "2i", 0.4616, 0.6722, 0.5125]], "relaxed_in": "r²SCAN+rVV10", "starting_structure": "a guess, made by putting other elements into another crystal's structure, and relaxing or resizing it with learned potentials"}}, "ground_state": {"method": "r²SCAN+rVV10", "program": "dft", "energy_above_hull_meV_per_atom": 0, "magnetic_order": "none"}, "notes_on_the_results": {"notes": ["The layer's gap comes out indirect, with its valence top at k = (0.5, 0) and its conduction bottom at a point near k = (0.33, −0.13), but by under 0.1 eV, too little for the method to settle.", "In HSE06, by the DFT code, at the same positions and without spin–orbit coupling, the layer's gap is 4.63 eV, direct or nearly so. The crystal's gap in HSE06 is 4.50 eV."]}, "run_times": {"this_property": ["r²SCAN+rVV10 single point, 10 runs (40 atoms): from 12 s to 22 s (both of those: 36 k-points) on 16 vCPUs (AMD EPYC), summing to 3.0 min.", "r²SCAN+rVV10 relaxation in a fixed cell, 5 runs (40 atoms, 12 k-points, cell with vacuum): from 38 s to 47 s (both of those: 9 steps) on 16 vCPUs (AMD EPYC), summing to 3.6 min.", "r²SCAN+rVV10 single point with band energies, 3 runs (40 atoms, 12 k-points, cell with vacuum): from 40 s (bands at 31 k-points) to 65 s (bands at 45 k-points) on 16 vCPUs (AMD EPYC), summing to 2.8 min.", "HSE06 single point with band energies (40 atoms, 6 k-points, bands at 3 k-points, cell with vacuum): 60 s on 32 vCPUs (AMD EPYC).", "HSE06 single point with band energies (40 atoms, 12 k-points, bands at 2 k-points): 44 s on 16 vCPUs (AMD EPYC).", "Together these used 3.2 vCPU-hours."]}}